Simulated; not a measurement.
{"formula": "Zr2Mo3Co", "space_group": "P6_3/mmc", "property": "magnetocrystalline anisotropy and orbital moments", "method": {"name": "r²SCAN with spin–orbit coupling, in the projected form, by second variation, summed by tetrahedra, without the spins' canting", "program": "dft", "known_error": "On 20 ferromagnetic metals in our tests, given their measured structures and orders, it had the measured easy direction for 16 and the anisotropy constant within a factor of two for 10, but another order can reverse its sign. r²SCAN has no unique form for spins that can tilt. On 60 random magnets with small cells, in the DFT code but with smearing, older PAW data and coarser k-meshes, the spin–orbit part in its multicollinear form, which we trust less, differed from the projected form's by a median of 21%, and had the other sign for 6."}, "notes": ["The anisotropy is for 0 K, and includes the dipolar energy. We haven't tested the orbital moments against measurements.", "The remaining notes are on the crystal's structure and ground state.", "r²SCAN puts the magnetic metals Cr, Fe and Co too low in energy beside many of their compounds, so one that has been made can seem unstable, most of all where that element is among its competing phases.", "r²SCAN can give a metal moments that are too large, or that the real one lacks, and can choose the wrong order."], "caution": "The crystal's structure or ground state is in some doubt; see the notes after the results.", "structure": {"cell": {"a": 5.201, "c": 8.808}, "sites": [["Zr", "4f", "1/3", "2/3", 0.061], ["Mo", "6h", 0.832, 0.664, 0.25], ["Co", "2a", 0, 0, 0]], "relaxed_in": "r²SCAN", "starting_structure": "a calculated one from the Materials Project"}, "values": {"anisotropy_constant_MJ_per_m3": 0.15, "anisotropy_energy_meV_per_magnetic_atom": 0.095, "easy_axis": "a", "hard_axis": "[120]", "direction_is_clear_of_the_k_point_error": true, "orbital_moments_μB": {"spins along a": {"Zr": 0.0, "Co": 0.093}, "spins along c": {"Zr": -0.003, "Co": 0.083}}}, "ground_state": {"method": "r²SCAN", "program": "dft", "energy_above_hull_meV_per_atom": 76, "magnetic_order": "antiferromagnetic"}, "notes_on_the_results": {"notes": ["In the calculated order, spins are parallel out to 4.40 Å, and opposed in 2/3 of the Co–Co pairs at 5.20 Å and in 2/3 at 6.82 Å. The real crystal's pattern can be another.", "Spin–orbit coupling is added to the collinear state by second variation. In r²SCAN the spin moments within atomic spheres are Zr ±0.05; Mo ±0.14 and ±0.09; Co ±1.56 μB.", "The easiest direction is a. Spins along c cost 0.095 meV per magnetic atom more, and along [120], the hardest, 0.148. The barrier between the first two is K = 0.148 MJ/m³, to within about 0.027 from the k-points and how they are summed. The order has less symmetry than the crystal, and this is for the domain whose spins are reversed by the shortest step along [110] and kept by that along a.", "In meV per magnetic atom, the energy along c less that along a is made of +0.115 from spin–orbit coupling in second variation with smearing, −0.013 from removing the smearing and −0.007 from the dipolar fields between the atoms (without a sample's shape). Half the change in each element's spin–orbit energy is Zr −0.089, Mo +0.263, Co −0.040. That splits what two elements cause together equally between them, and would add up to the first part if second order were exact.", "Orbital moments are means over a site's atoms, projected on orthogonalised (Löwdin) atomic orbitals, in second variation, and positive where parallel to the atom's spin.", "The dipolar part is summed over the spin density of the run without spin–orbit coupling. It leaves out each atom's field on itself, taking an atom to be all the points that lie nearest to it. With touching spheres as the atoms, it would be −0.008 meV per magnetic atom, in place of −0.007.", "In its projected form, r²SCAN sees the spin density only along the direction that is being tested, so a tilt of the spins away from that direction has no exchange field. Symmetry lets the spins cant when they lie along some of these directions. The projected form leaves out the energy of that canting, which can exceed the whole anisotropy, and reverse its sign.", "The finest k-mesh has 864 points. The directions' energies are summed on it by tetrahedra, which have no smearing but converge more slowly with the k-mesh. The density, the spin and orbital moments and the elements' shares have a Gaussian smearing of 0.1 eV. The PAW data and the cutoff, of 561 eV, are the defaults of the DFT code.", "The remaining notes are on the crystal's structure and ground state.", "Learned potentials relaxed some other structures of this formula and put them higher, and DFT didn't calculate them, so one may still be lower.", "A non-collinear magnetic order, of which none was calculated, is likely to be lower.", "In its magnetic order, a distortion strains the crystal by up to 0.4%, which is averaged out in the structure that is given."]}, "run_times": {"this_property": ["r²SCAN single point (24 atoms, 108 k-points, spin-polarised): 46 s on 8 vCPUs (Intel Xeon).", "NumPy and SciPy, dipolar sum over the spin density: 8 s on 8 vCPUs (Intel Xeon).", "r²SCAN single point with force-theorem magnetic anisotropy, continued from the converged state (24 atoms, 108 k-points, 864-point k-mesh for the non-self-consistent bands, spin-polarised): 9.9 min on 8 vCPUs (Intel Xeon).", "Together these used 86 vCPU-minutes."]}}